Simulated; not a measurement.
{"formula": "Cu6GeMoS8", "space_group": "P6_3mc", "property": "band gap", "method": {"name": "HSE06, without phonons or spin–orbit coupling, but for the values that name the coupling", "program": "dft", "known_error": "In our tests on nine compounds of Cu with an early transition metal, HSE06 was usually too wide, by 0.3 eV on average, and in two such oxides of Ag it was within 0.25."}, "notes": ["Whether the gap is direct is left open, since the calculated cell is nearly 4 copies of a smaller one, whose bands it folds together."], "structure": {"cell": {"a": 7.507, "c": 12.339}, "sites": [["Cu", "6c", 0.1621, 0.8379, 0], ["Cu", "6c", 0.4975, 0.5025, 0.2497], ["Ge", "2a", 0, 0, 0.2476], ["Mo", "2b", "1/3", "2/3", 0.8767], ["S", "2a", 0, 0, 0.4295], ["S", "2b", "1/3", "2/3", 0.6942], ["S", "6c", 0.1641, 0.8359, 0.1856], ["S", "6c", 0.497, 0.503, 0.9367]], "relaxed_in": "r²SCAN", "starting_structure": "a guess, made by putting other elements into another crystal's structure, and relaxing or resizing it with learned potentials"}, "values": {"band_gap_eV": 1.8, "gap_type": null, "least_direct_gap_eV": null, "band_gap_with_spin_orbit_eV": 1.76}, "ground_state": {"method": "r²SCAN", "program": "dft", "energy_above_hull_meV_per_atom": 0, "band_gap_eV": 1.06, "magnetic_order": "none"}, "notes_on_the_results": {"notes": ["The gap with spin–orbit coupling is HSE06's, less the 0.04 eV that the coupling takes from the gap in r²SCAN on this structure."]}, "run_times": {"this_property": ["HSE06 single point with band energies (32 atoms, 48 k-points, bands at 6 k-points): 88 s on 32 vCPUs (AMD EPYC).", "r²SCAN+SOC single point with band energies (32 atoms, 18 k-points, with a search for the band edges over many further k-points): 2.6 min on 16 vCPUs (AMD EPYC).", "Together these used 89 vCPU-minutes.", "Of these, the runs added for a study of the band edges with spin–orbit coupling (methods run: r²SCAN+SOC) used 42 vCPU-minutes.", "A calculation may also rest on runs that weren't added for it."]}}